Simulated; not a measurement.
{"formula": "RbMgZnBr5", "space_group": "C2/c", "property": "electric field gradients and quadrupole couplings", "method": {"name": "r²SCAN+rVV10", "program": "dft", "known_error": "In our tests on 74 crystals, 83 quadrupole couplings of various elements lay typically 10% from the measured ones, and within 25% four times in five, though small ones can be far off."}, "notes": ["The gradients are for atoms at rest. Vzz is the tensor's principal value of largest size. A coupling is the size of eQVzz/h, for the isotope's tabulated quadrupole moment Q (Stone, IAEA, INDC(NDS)-0833, 2021). A site's number counts its element's sites in the structure's order.", "The remaining notes are on the crystal's structure and ground state.", "The gap of a halide in r²SCAN+rVV10 is typically 25 to 35% too narrow, by our tests."], "structure": {"cell": {"a": 9.122, "b": 12.068, "c": 9.57, "beta": 111.83}, "sites": [["Rb", "4e", 0, 0.3505, 0.25], ["Mg", "4a", 0, 0, 0], ["Zn", "4e", 0, 0.6882, 0.25], ["Br", "4e", 0, 0.073, 0.25], ["Br", "8f", 0.1153, 0.2027, 0.6075], ["Br", "8f", 0.1914, 0.4234, 0.9449]], "relaxed_in": "r²SCAN+rVV10", "starting_structure": "a calculated one from the Alexandria database"}, "values": {"sites": {"Rb": {"Vzz_1e21_V_per_m2": 3.73, "asymmetry": 0.13, "isotope": "87Rb", "quadrupole_coupling_size_MHz": 12.0, "highest_NQR_line_MHz": 6.04}, "Mg": {"Vzz_1e21_V_per_m2": -1.47, "asymmetry": 0.62, "isotope": "25Mg", "quadrupole_coupling_size_MHz": 7.08, "highest_NQR_line_MHz": 1.99}, "Zn": {"Vzz_1e21_V_per_m2": -1.13, "asymmetry": 0.3, "isotope": "67Zn", "quadrupole_coupling_size_MHz": 3.33, "highest_NQR_line_MHz": 0.981}, "Br1": {"Vzz_1e21_V_per_m2": 18.4, "asymmetry": 0.38, "Vzz_axis": "along c", "isotope": "79Br", "quadrupole_coupling_size_MHz": 137, "highest_NQR_line_MHz": 70.4}, "Br2": {"Vzz_1e21_V_per_m2": 22.4, "asymmetry": 0.46, "Vzz_axis": "at 13° to its shortest bond (to Zn)", "isotope": "79Br", "quadrupole_coupling_size_MHz": 168, "highest_NQR_line_MHz": 86.7}, "Br3": {"Vzz_1e21_V_per_m2": 24.4, "asymmetry": 0.3, "Vzz_axis": "towards a neighbouring Zn", "isotope": "79Br", "quadrupole_coupling_size_MHz": 182, "highest_NQR_line_MHz": 92.3}}}, "ground_state": {"method": "r²SCAN+rVV10", "program": "dft", "energy_above_hull_meV_per_atom": 32, "magnetic_order": "none"}, "notes_on_the_results": {"notes": ["By Löwdin's projections, Br1's p orbital along the axis of Vzz holds 1.84 electrons, and the two across it 1.95 each on average; Br2's p orbital along the axis of Vzz holds 1.80 electrons, and the two across it 1.94 each on average; Br3's p orbital along the axis of Vzz holds 1.79 electrons, and the two across it 1.95 each on average. These counts move charge from anions to cations, so they compare only between sites with like neighbours, and to about 0.03 electron. In our tests an imbalance of under 0.2 electron followed the gradient poorly."]}, "run_times": {"this_property": ["r²SCAN+rVV10 single point with electric field gradients (16 atoms, 84 k-points): 15 s on 16 vCPUs (Intel Xeon).", "r²SCAN+rVV10 single point (16 atoms, 84 k-points): 19 s on 16 vCPUs (Intel Xeon).", "Together these used 9.1 vCPU-minutes."]}}